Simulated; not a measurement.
{"formula": "Y3Au2Al4", "space_group": "C2/m", "property": "Mössbauer parameters", "of": {"nucleus": "197Au"}, "method": {"name": "r²SCAN", "program": "dft", "known_error": "Those of linear gold(I) were 11 to 38% too small, and those of square-planar gold(III) up to 1.9 mm/s off, most of all where the measured one is near zero."}, "notes": ["Spin–orbit coupling is left out, which can move the gradients at and beside Au. In our tests it moved some heavy elements' by next to nothing, and Bi's in Bi₂Se₃ by over half.", "The line was fitted to shifts from −1.47 to +2.45 mm/s, so one outside that range may be further off."], "values": {"sites": {"Au": {"isomer_shift_mm_per_s": null, "quadrupole_splitting_mm_per_s": 3.74, "Vzz_1e21_V_per_m2": 34.8, "asymmetry": 0.28, "Vzz_axis": "at 88° to its shortest bond (to Al)"}}}, "structure": {"cell": {"a": 10.702, "b": 4.514, "c": 8.556, "beta": 112.43}, "sites": [["Y", "2a", 0, 0, 0], ["Y", "4i", 0.3248, 0, 0.3464], ["Au", "4i", 0.4013, 0, 0.7299], ["Al", "4i", 0.026, 0, 0.3612], ["Al", "4i", 0.2649, 0, 0.9257]], "relaxed_in": "r²SCAN", "starting_structure": "a calculated one from the Alexandria database"}, "ground_state": {"method": "r²SCAN", "program": "dft", "energy_above_hull_meV_per_atom": 35, "magnetic_order": "none"}, "notes_on_the_results": {"notes": ["The parameters are for atoms at rest. Velocities are for the γ ray of 77.3 keV. The splitting has the sign of eQVzz, for the ground level's tabulated quadrupole moment Q of +547 mb (Stone, IAEA, INDC(NDS)-0833, 2021).", "At Au the isomer shift comes out as +4.91 mm/s.", "By Löwdin's projections in the DFT code, Au's d orbitals hold 9.55 electrons, and dxy + dx²−y² − (dxz + dyz)/2 − dz² is −0.07, with z along the axis of Vzz. These counts move charge from anions to cations, so they compare only between sites with like neighbours, and to about 0.03 electron. A positive imbalance makes Vzz more positive, but uneven p orbitals, which aren't counted, often outweigh it.", "The isomer shift is against a source in Pt, from the density at the nucleus by a straight line that is fitted to the measured shifts of 12 sites. It misses those by nearly a fifth of their range, so the shift isn't given as a value."]}, "run_times": {"this_property": ["r²SCAN single point with electric field gradients (9 atoms, 2,268 k-points): 67 s on 16 vCPUs (Intel Xeon).", "r²SCAN single point with electric field gradients on a coarser k-mesh as a check (9 atoms, 980 k-points): 1.7 min on 4 vCPUs (Intel Xeon).", "r²SCAN single point (9 atoms, 480 k-points): 10 s on 16 vCPUs (AMD EPYC).", "Together these used 27 vCPU-minutes."]}}